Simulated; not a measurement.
{"formula": "C16H14NPS2", "space_group": "Pc", "property": "electric field gradients and quadrupole couplings", "method": {"name": "r²SCAN+rVV10", "program": "dft", "known_error": "In our tests on 74 crystals, 83 quadrupole couplings of various elements lay typically 10% from the measured ones, and within 25% four times in five, though small ones can be far off."}, "notes": ["The gradients are for atoms at rest. Vzz is the tensor's principal value of largest size. A coupling is the size of eQVzz/h, for the isotope's tabulated quadrupole moment Q (Stone, IAEA, INDC(NDS)-0833, 2021). A site's number counts its element's sites in the structure's order.", "Our tests had no ²H, and no ¹⁴N in a molecule. Where water or a CH₃, NH₃ or NH₄ group turns, a measured coupling is an average, and can be far smaller.", "The remaining notes are on the crystal's structure and ground state.", "In a crystal of molecules, the gap in r²SCAN+rVV10 was typically 35 to 45% narrower than by G₀W₀ in our tests."], "caution": "Some of these results are doubtful; see the notes after them.", "structure": {"cell": {"a": 8.684, "b": 9.541, "c": 9.219, "beta": 106.22}, "sites": [["C", "2a", 0, 0.0102, 0], ["C", "2a", 0.0128, 0.3729, 0.4208], ["C", "2a", 0.0572, 0.2947, 0.3118], ["C", "2a", 0.1066, 0.1159, 0.0482], ["C", "2a", 0.1136, 0.3815, 0.5671], ["C", "2a", 0.2032, 0.2228, 0.3487], ["C", "2a", 0.2586, 0.3096, 0.6051], ["C", "2a", 0.3024, 0.2294, 0.4971], ["C", "2a", 0.4102, 0.2325, 0.1572], ["C", "2a", 0.4574, 0.1955, 0.0289], ["C", "2a", 0.4767, 0.3518, 0.2387], ["C", "2a", 0.5683, 0.2763, 0.983], ["C", "2a", 0.5876, 0.4324, 0.192], ["C", "2a", 0.6343, 0.395, 0.0649], ["C", "2a", 0.7526, 0.0578, 0.3005], ["C", "2a", 0.8877, 0.1694, 0.8104], ["H", "2a", 0.0014, 0.0917, 0.5519], ["H", "2a", 0.0787, 0.4432, 0.6515], ["H", "2a", 0.337, 0.3146, 0.7193], ["H", "2a", 0.4153, 0.1724, 0.5287], ["H", "2a", 0.4064, 0.1034, 0.9635], ["H", "2a", 0.4412, 0.3835, 0.3376], ["H", "2a", 0.6028, 0.2468, 0.8826], ["H", "2a", 0.636, 0.4731, 0.7531], ["H", "2a", 0.6369, 0.0111, 0.2966], ["H", "2a", 0.7207, 0.4595, 0.0302], ["H", "2a", 0.7552, 0.079, 0.1851], ["H", "2a", 0.7699, 0.1537, 0.3666], ["H", "2a", 0.8985, 0.4271, 0.3906], ["H", "2a", 0.9768, 0.2894, 0.1984], ["P", "2a", 0.2728, 0.1141, 0.2166], ["N", "2a", 0.8802, 0.0397, 0.8711], ["S", "2a", 0.054, 0.2561, 0.9224], ["S", "2a", 0.7586, 0.2335, 0.6557]], "relaxed_in": "r²SCAN+rVV10", "starting_structure": "a measured one from the Crystallography Open Database"}, "values": {"sites": {"C1": {"Vzz_1e21_V_per_m2": -2.84, "asymmetry": 0.16}, "C2": {"Vzz_1e21_V_per_m2": 3.02, "asymmetry": 0.14}, "C3": {"Vzz_1e21_V_per_m2": 2.82, "asymmetry": 0.11}, "C4": {"Vzz_1e21_V_per_m2": 1.97, "asymmetry": 0.93}, "C5": {"Vzz_1e21_V_per_m2": 3.18, "asymmetry": 0.11}, "C6": {"Vzz_1e21_V_per_m2": 2.31, "asymmetry": 0.56}, "C7": {"Vzz_1e21_V_per_m2": 3.15, "asymmetry": 0.08}, "C8": {"Vzz_1e21_V_per_m2": 2.9, "asymmetry": 0.1}, "C9": {"Vzz_1e21_V_per_m2": 2.45, "asymmetry": 0.55}, "C10": {"Vzz_1e21_V_per_m2": 2.79, "asymmetry": 0.11}, "C11": {"Vzz_1e21_V_per_m2": 2.96, "asymmetry": 0.13}, "C12": {"Vzz_1e21_V_per_m2": 3.05, "asymmetry": 0.08}, "C13": {"Vzz_1e21_V_per_m2": 3.2, "asymmetry": 0.06}, "C14": {"Vzz_1e21_V_per_m2": 3.04, "asymmetry": 0.15}, "C15": {"Vzz_1e21_V_per_m2": 3.86, "asymmetry": 0.14}, "C16": {"Vzz_1e21_V_per_m2": -1.61, "asymmetry": 0.42}, "H1": {"Vzz_1e21_V_per_m2": 2.79, "asymmetry": 0.1, "isotope": "2H", "quadrupole_coupling_size_MHz": 0.193, "highest_NQR_line_MHz": 0.149}, "H2": {"Vzz_1e21_V_per_m2": 2.87, "asymmetry": 0.06, "isotope": "2H", "quadrupole_coupling_size_MHz": 0.198, "highest_NQR_line_MHz": 0.152}, "H3": {"Vzz_1e21_V_per_m2": 2.88, "asymmetry": 0.06, "isotope": "2H", "quadrupole_coupling_size_MHz": 0.199, "highest_NQR_line_MHz": 0.152}, "H4": {"Vzz_1e21_V_per_m2": 2.78, "asymmetry": 0.07, "isotope": "2H", "quadrupole_coupling_size_MHz": 0.192, "highest_NQR_line_MHz": 0.148}, "H5": {"Vzz_1e21_V_per_m2": 2.78, "asymmetry": 0.07, "isotope": "2H", "quadrupole_coupling_size_MHz": 0.192, "highest_NQR_line_MHz": 0.148}, "H6": {"Vzz_1e21_V_per_m2": 2.83, "asymmetry": 0.07, "isotope": "2H", "quadrupole_coupling_size_MHz": 0.196, "highest_NQR_line_MHz": 0.15}, "H7": {"Vzz_1e21_V_per_m2": 2.78, "asymmetry": 0.06, "isotope": "2H", "quadrupole_coupling_size_MHz": 0.192, "highest_NQR_line_MHz": 0.147}, "H8": {"Vzz_1e21_V_per_m2": 2.86, "asymmetry": 0.04, "isotope": "2H", "quadrupole_coupling_size_MHz": 0.197, "highest_NQR_line_MHz": 0.15}, "H9": {"Vzz_1e21_V_per_m2": 2.74, "asymmetry": 0.09, "isotope": "2H", "quadrupole_coupling_size_MHz": 0.189, "highest_NQR_line_MHz": 0.146}, "H10": {"Vzz_1e21_V_per_m2": 2.88, "asymmetry": 0.05, "isotope": "2H", "quadrupole_coupling_size_MHz": 0.199, "highest_NQR_line_MHz": 0.152}, "H11": {"Vzz_1e21_V_per_m2": 2.76, "asymmetry": 0.08, "isotope": "2H", "quadrupole_coupling_size_MHz": 0.191, "highest_NQR_line_MHz": 0.147}, "H12": {"Vzz_1e21_V_per_m2": 2.76, "asymmetry": 0.09, "isotope": "2H", "quadrupole_coupling_size_MHz": 0.191, "highest_NQR_line_MHz": 0.147}, "H13": {"Vzz_1e21_V_per_m2": 2.89, "asymmetry": 0.06, "isotope": "2H", "quadrupole_coupling_size_MHz": 0.2, "highest_NQR_line_MHz": 0.153}, "H14": {"Vzz_1e21_V_per_m2": 2.86, "asymmetry": 0.06, "isotope": "2H", "quadrupole_coupling_size_MHz": 0.198, "highest_NQR_line_MHz": 0.152}, "P": {"Vzz_1e21_V_per_m2": -12.7, "asymmetry": 0.22}, "N": {"Vzz_1e21_V_per_m2": -5.49, "asymmetry": 0.12, "Vzz_axis": "at 90° to its shortest bond (to C)", "isotope": "14N", "quadrupole_coupling_size_MHz": 2.71, "highest_NQR_line_MHz": 2.12}, "S1": {"Vzz_1e21_V_per_m2": 17.9, "asymmetry": 0.64, "isotope": "33S", "quadrupole_coupling_size_MHz": 30.0, "highest_NQR_line_MHz": 16.0}, "S2": {"Vzz_1e21_V_per_m2": 20.2, "asymmetry": 0.79, "isotope": "33S", "quadrupole_coupling_size_MHz": 33.9, "highest_NQR_line_MHz": 18.6}}}, "ground_state": {"method": "r²SCAN+rVV10", "program": "dft", "energy_above_hull_meV_per_atom": 213, "magnetic_order": "none"}, "notes_on_the_results": {"notes": ["Among the atoms of N, Vzz lies along 2 different directions.", "By Löwdin's projections, N's p orbital along the axis of Vzz holds 1.46 electrons, and the two across it 1.19 each on average. These counts move charge from anions to cations, so they compare only between sites with like neighbours, and to about 0.03 electron. In our tests such counts followed large changes of a gradient, but not always those of about 10%.", "Where the asymmetry is near 1, Vzz's sign and axis say little."]}, "run_times": {"this_property": ["r²SCAN+rVV10 single point with electric field gradients (68 atoms, 60 k-points): 49 s on 16 vCPUs (Intel Xeon).", "r²SCAN+rVV10 single point (68 atoms, 60 k-points): 71 s on 16 vCPUs (Intel Xeon).", "Together these used 32 vCPU-minutes."]}}